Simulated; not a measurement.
{"formula": "Ga2O3", "crystal": "β-Ga2O3", "space_group": "C2/m", "property": "how much a point defect lowers the lattice thermal conductivity", "of": {"defect": "F between the atoms", "charge": -1, "unpaired_electrons": 0, "masses_amu": {"F": 19.0}, "1e20_per_cm3_as_percent_of_the_atoms": 0.11}, "series": ["Defects between the atoms in β-Ga2O3, at a charge of −1, as scatterers of heat", "F between the atoms in β-Ga2O3, at each charge, as a scatterer of heat", "F between the atoms in different crystals, at a charge of −1, as a scatterer of heat"], "method": {"programs": "VASP 6.6.1 for the forces, phono3py 4.13 for three-phonon scattering and the Boltzmann equation, FourPhonon 1.3 for four-phonon scattering, and our own scripts for the sum over the three lowest branches, isotope scattering (by Tamura's formula), relaxations, force constants and T-matrix", "steps": ["The defect's spin and starting structure were taken from a separate search of ours in VASP, among several structures. By that search's energies in r²SCAN, set against HSE06's band edges, this is its stable charge for Fermi levels from 1.81 to 4.2 eV above the valence-band top, in a gap of 4.2 eV.", "It was relaxed in r²SCAN in supercells of 90 and 160 sites, and from r²SCAN's structure in HSE06 and in PBEsol in 90, each at that method's own lattice constants, in a uniform background charge. Its distances and stretching constants are given for the large supercell in r²SCAN, and for the small one in the other two.", "In each of those, force constants were calculated for the guest and its first neighbours, and for any far-moved or spin-bearing atoms and their neighbours, by moves of ±0.02 Å, with symmetry used for equivalent atoms. In r²SCAN's small supercell that was done for the nearest 17 atoms, out to about the second neighbours, and every method takes the outer ones' part from there. HSE06 and PBEsol take the change from the small supercell to the large one from r²SCAN. Further out, to about 9 Å, the change in the force constants comes from the defect's strain and the pure crystal's third-order constants.", "Each phonon's rate of scattering is the T-matrix's, which holds to all orders for one defect in an endless crystal (after Mingo and others, 2010). It's averaged over the defect's orientations, multiplied by the concentration, and added to the phonon's other rates. A rate that is given for a frequency is a weighted mean over the phonons within about 12% of it, each scaled to it as the fourth power (or within about 20% and as the square, for the pure crystal's). So near a sharp resonance it can be far from the rate at that very frequency. Mass and bonds interfere, so their separate parts don't add up to the whole. A resonance here is a frequency at which one scattering channel's phase shift rises through an odd multiple of π/2, where that channel scatters as strongly as it can. It may be sharp or very broad, and is counted only if the shift goes on by at least 0.1π before it falls back. The shifts are found with the crystal's spectrum smoothed over about 0.2% of its highest frequency, so a resonance that needs a sharper feature of that spectrum, such as a flat band's edge, isn't counted. In 200 tests on coarser grids of frequencies and wavevectors, 96% gave the same result within 3%. In the others the lowest resonance moved by up to 60%, or was found on only one grid.", "The pure crystal was relaxed in each method, at 0 K and with no thermal expansion. HSE06's was relaxed in r²SCAN with the hybrid's change in the forces and stress added, as found in a supercell of 90 atoms.", "Its harmonic force constants come from moving each atom by ±0.02 Å, in r²SCAN in a supercell of 160 atoms. HSE06's and PBEsol's are those, plus the method's own difference from r²SCAN in 90 atoms. Each supercell has one k-point, away from Γ, and a cutoff of 420 eV. The dipoles' long-range part has VASP's Born charges in PBEsol, and the electronic permittivity in r²SCAN from our DFT code. It's multiplied by 1.05 in HSE06 and 0.91 in PBEsol, as fitted to their distant force constants.", "Its third- and fourth-order constants were fitted to the forces in small, randomly shaken supercells, in r²SCAN and in PBEsol. HSE06 has no fit of its own. It takes r²SCAN's, with the third order multiplied by 0.99, the ratio of the two methods' cubic forces in one shaken supercell.", "The conductivity is the lattice's alone, with three-phonon, four-phonon and natural isotope scattering, and is a mean over directions unless one is named. Relaxation times were summed over a mesh of 2,990 wavevectors, except in the three lowest branches, which our own script summed over 6,000 distinct ones that crowd towards Γ. There the three- and four-phonon rates are interpolated, with the three-phonon ones near Γ calculated on meshes two and four times as fine. For longer waves than were calculated, both are taken to fall as the square of the frequency. What the full solution of the Boltzmann equation adds to the relaxation times' result was taken from a mesh of 126 wavevectors, and the tunnelling between branches was added."], "known_error": "This method missed our pass mark against measurements at 300 K. For 11 impurities that give few free carriers, r²SCAN's added thermal resistivity is typically off by a factor of 1.6, either way, where the mark was 1.5. The worst three are off by 2.5 to 3, and the conductivity itself typically by 22%. Of 21 pairs of their samples that differ clearly, 15 are in the right order. A twelfth impurity gave no result. No oxide or interstitial is in that check. It's much worse for dopants that give free carriers. For five in Si, 3C-SiC and GaN, the measured added resistivity is typically four times r²SCAN's, and can be far more, probably because the carriers' own scattering is left out. So these values aren't those of a crystal with that many free carriers. The change in the force constants is cut off beyond the nearest atoms, in every method alike. Against r²SCAN's own forces for a frozen sound wave, on ten dopants, that put the bonds' part of the scattering off by about 10% in the middle of the acoustic band, and by a typical factor of 1.5 (2.7 at worst) at the lowest frequencies tested, either way. Against published calculations of 12 defects, r²SCAN's added resistivity is within 40% for nine. For three shallow dopants it's about two to four times smaller than theirs, which we haven't explained."}, "results": {"r²SCAN": {"mean_conductivity_at_300_K_without_free_carriers_W_per_m_K": {"pure": 19.0, "1e17 per cm³": 19.0, "1e18 per cm³": 19.0, "1e19 per cm³": 18.7, "1e20 per cm³": 16.5, "1e21 per cm³": 10.4}, "defects_per_cm3_that_lower_it_by": {"a tenth": 7e+19, "half": "over 1e21"}, "with_1e20_defects_per_cm3": {"fall_at_300_K_percent": 13, "added_thermal_resistivity_at_300_K_m_K_per_kW": 8.0, "conductivity_at_300_K_with_part_of_the_scattering_W_per_m_K": {"the change of the bonds alone, as if the guest had no mass": 16.7}, "other_conductivities_W_per_m_K": {"along a, at 300 K": {"pure": 14.1, "with_defects": 12.5}, "along b, at 300 K": {"pure": 24.5, "with_defects": 20.6}, "across a and b, at 300 K": {"pure": 18.6, "with_defects": 16.5}, "at 200 K": {"pure": 32.5, "with_defects": 25.9}, "at 400 K": {"pure": 13.6, "with_defects": 12.3}, "at 600 K": {"pure": 8.71, "with_defects": 8.18}, "with boundaries that limit free paths to 20 nm, at 300 K": {"pure": 6.17, "with_defects": 5.4}, "with boundaries that limit free paths to 100 nm, at 300 K": {"pure": 10.2, "with_defects": 8.6}, "with boundaries that limit free paths to 1000 nm, at 300 K": {"pure": 15.0, "with_defects": 12.7}}, "below_which_half_of_the_heat_is_carried_by_relaxation_times_at_300_K": {"frequency_THz": {"pure": 2.3}, "free_path_nm": {"pure": 79}}, "mean_scattering_rates_of_phonons_at_300_K_per_ns": {"1 THz": {"by_the_defects": 0.27, "by_their_bonds_alone": 0.26, "in_the_pure_crystal": 16}, "1.5 THz": {"by_the_defects": 1.4, "by_their_bonds_alone": 1.3, "in_the_pure_crystal": 36}, "2 THz": {"by_the_defects": 6.5, "by_their_bonds_alone": 5.8, "in_the_pure_crystal": 63}, "3 THz": {"by_the_defects": 37, "by_their_bonds_alone": 30, "in_the_pure_crystal": 130}, "4 THz": {"by_the_defects": 85, "by_their_bonds_alone": 80, "in_the_pure_crystal": 210}, "6 THz": {"by_the_defects": 87, "by_their_bonds_alone": 80, "in_the_pure_crystal": 320}}}, "lowest_resonance": "none up to 7.8 THz, below which over 90% of the pure crystal's heat is carried", "the_guest's_neighbours": [{"to": "2 Ga", "distance_Å": 1.95, "stretching_constant_eV_per_Å2": 6.2}, {"to": "1 O", "distance_Å": 2.27, "stretching_constant_eV_per_Å2": 6.8}, {"to": "2 O", "distance_Å": 2.35, "stretching_constant_eV_per_Å2": 6.0}, {"to": "2 O", "distance_Å": 2.43, "stretching_constant_eV_per_Å2": 4.7}, {"to": "1 O", "distance_Å": 2.46, "stretching_constant_eV_per_Å2": 4.6}], "principal_stiffnesses_against_moving_that_atom_alone_eV_per_Å2": {"F": [7.4, 13.7, 15.8]}}, "HSE06": {"mean_conductivity_at_300_K_without_free_carriers_W_per_m_K": {"pure": 16.4, "1e17 per cm³": 16.4, "1e18 per cm³": 16.4, "1e19 per cm³": 16.2, "1e20 per cm³": 14.5, "1e21 per cm³": 9.37}, "defects_per_cm3_that_lower_it_by": {"a tenth": 8.4e+19, "half": "over 1e21"}, "with_1e20_defects_per_cm3": {"fall_at_300_K_percent": 11, "added_thermal_resistivity_at_300_K_m_K_per_kW": 7.9, "conductivity_at_300_K_with_part_of_the_scattering_W_per_m_K": {"the change of the bonds alone, as if the guest had no mass": 14.7}, "other_conductivities_W_per_m_K": {"along a, at 300 K": {"pure": 12.1, "with_defects": 11.0}, "along b, at 300 K": {"pure": 20.9, "with_defects": 18.0}, "across a and b, at 300 K": {"pure": 16.3, "with_defects": 14.7}, "at 200 K": {"pure": 27.7, "with_defects": 22.7}, "at 400 K": {"pure": 11.8, "with_defects": 10.8}, "at 600 K": {"pure": 7.61, "with_defects": 7.23}, "with boundaries that limit free paths to 20 nm, at 300 K": {"pure": 5.65, "with_defects": 5.03}, "with boundaries that limit free paths to 100 nm, at 300 K": {"pure": 9.04, "with_defects": 7.82}, "with boundaries that limit free paths to 1000 nm, at 300 K": {"pure": 13.1, "with_defects": 11.3}}, "below_which_half_of_the_heat_is_carried_by_relaxation_times_at_300_K": {"frequency_THz": {"pure": 2.2}, "free_path_nm": {"pure": 74}}, "mean_scattering_rates_of_phonons_at_300_K_per_ns": {"1 THz": {"by_the_defects": 0.25, "by_their_bonds_alone": 0.24, "in_the_pure_crystal": 21}, "1.5 THz": {"by_the_defects": 1.5, "by_their_bonds_alone": 1.4, "in_the_pure_crystal": 47}, "2 THz": {"by_the_defects": 8.7, "by_their_bonds_alone": 7.8, "in_the_pure_crystal": 82}, "3 THz": {"by_the_defects": 35, "by_their_bonds_alone": 30, "in_the_pure_crystal": 160}, "4 THz": {"by_the_defects": 93, "by_their_bonds_alone": 88, "in_the_pure_crystal": 280}, "6 THz": {"by_the_defects": 86, "by_their_bonds_alone": 77, "in_the_pure_crystal": 380}}}, "lowest_resonance": {"frequency_THz": 7.7}, "the_guest's_neighbours": [{"to": "2 Ga", "distance_Å": 1.94, "stretching_constant_eV_per_Å2": 5.9}, {"to": "1 O", "distance_Å": 2.26, "stretching_constant_eV_per_Å2": 6.8}, {"to": "2 O", "distance_Å": 2.34, "stretching_constant_eV_per_Å2": 6.2}, {"to": "2 O", "distance_Å": 2.42, "stretching_constant_eV_per_Å2": 4.8}, {"to": "1 O", "distance_Å": 2.44, "stretching_constant_eV_per_Å2": 4.8}], "principal_stiffnesses_against_moving_that_atom_alone_eV_per_Å2": {"F": [7.5, 13.5, 15.8]}}, "PBEsol": {"mean_conductivity_at_300_K_without_free_carriers_W_per_m_K": {"pure": 17.2, "1e17 per cm³": 17.2, "1e18 per cm³": 17.2, "1e19 per cm³": 16.9, "1e20 per cm³": 15.0, "1e21 per cm³": 9.45}, "defects_per_cm3_that_lower_it_by": {"a tenth": 7.2e+19, "half": "over 1e21"}, "with_1e20_defects_per_cm3": {"fall_at_300_K_percent": 13, "added_thermal_resistivity_at_300_K_m_K_per_kW": 8.6, "conductivity_at_300_K_with_part_of_the_scattering_W_per_m_K": {"the change of the bonds alone, as if the guest had no mass": 15.2}, "other_conductivities_W_per_m_K": {"along a, at 300 K": {"pure": 12.5, "with_defects": 11.1}, "along b, at 300 K": {"pure": 22.4, "with_defects": 19.0}, "across a and b, at 300 K": {"pure": 16.8, "with_defects": 14.9}, "at 200 K": {"pure": 29.1, "with_defects": 23.3}, "at 400 K": {"pure": 12.3, "with_defects": 11.2}, "at 600 K": {"pure": 7.93, "with_defects": 7.46}, "with boundaries that limit free paths to 20 nm, at 300 K": {"pure": 5.83, "with_defects": 5.1}, "with boundaries that limit free paths to 100 nm, at 300 K": {"pure": 9.48, "with_defects": 8.03}, "with boundaries that limit free paths to 1000 nm, at 300 K": {"pure": 13.8, "with_defects": 11.7}}, "below_which_half_of_the_heat_is_carried_by_relaxation_times_at_300_K": {"frequency_THz": {"pure": 2.2}, "free_path_nm": {"pure": 72}}, "mean_scattering_rates_of_phonons_at_300_K_per_ns": {"1 THz": {"by_the_defects": 0.3, "by_their_bonds_alone": 0.29, "in_the_pure_crystal": 18}, "1.5 THz": {"by_the_defects": 1.6, "by_their_bonds_alone": 1.5, "in_the_pure_crystal": 40}, "2 THz": {"by_the_defects": 8.6, "by_their_bonds_alone": 7.7, "in_the_pure_crystal": 70}, "3 THz": {"by_the_defects": 52, "by_their_bonds_alone": 44, "in_the_pure_crystal": 140}, "4 THz": {"by_the_defects": 82, "by_their_bonds_alone": 77, "in_the_pure_crystal": 230}, "6 THz": {"by_the_defects": 90, "by_their_bonds_alone": 83, "in_the_pure_crystal": 350}}}, "lowest_resonance": "none up to 7.5 THz, below which over 90% of the pure crystal's heat is carried", "the_guest's_neighbours": [{"to": "2 Ga", "distance_Å": 1.96, "stretching_constant_eV_per_Å2": 5.2}, {"to": "1 O", "distance_Å": 2.27, "stretching_constant_eV_per_Å2": 6.3}, {"to": "2 O", "distance_Å": 2.34, "stretching_constant_eV_per_Å2": 5.6}, {"to": "2 O", "distance_Å": 2.42, "stretching_constant_eV_per_Å2": 4.4}, {"to": "1 O", "distance_Å": 2.47, "stretching_constant_eV_per_Å2": 4.2}], "principal_stiffnesses_against_moving_that_atom_alone_eV_per_Å2": {"F": [6.8, 12.1, 14.1]}}}, "agreement": "At 300 K, 1e20 of these defects per cm³ lower the mean conductivity by 13% in r²SCAN, 11% in HSE06 and 13% in PBEsol. So the methods agree closely on the added resistivity, whose largest value is 1.10 times the smallest. The lowest resonance is at 7.7 THz in HSE06, but r²SCAN and PBEsol have none in the range that was searched.", "structure": {"host": {"cell_in_Å": {"r²SCAN": {"a": 12.276, "b": 3.047, "c": 5.822, "β": 103.8}, "HSE06": {"a": 12.285, "b": 3.042, "c": 5.807, "β": 103.736}, "PBEsol": {"a": 12.273, "b": 3.049, "c": 5.811, "β": 103.733}}, "sites_in_r²SCAN": [["Ga", "4i", 0.0907, 0.0, 0.295], ["Ga", "4i", 0.3412, 0.0, 0.1853], ["O", "4i", 0.1647, 0.0, 0.6094], ["O", "4i", 0.1733, 0.0, 0.0629], ["O", "4i", 0.4963, 0.0, 0.7561]], "starting_structure": "a measured one from the Crystallography Open Database"}, "the_guest's_place_in_r²SCAN_as_fractions_of_the_cell": [0.299, 0.0, 0.624], "nearby_atoms_in_r²SCAN_in_Å_from_the_guest_with_x_along_a_and_y_in_the_plane_of_a_and_b": [["F", 0.0, 0.0, 0.0], ["Ga", 1.21, -1.46, 0.44], ["Ga", 1.21, 1.46, 0.44], ["O", -2.27, 0.0, -0.05], ["O", 0.96, -1.62, -1.4], ["O", 0.96, 1.62, -1.4], ["O", -0.12, -1.59, 1.83], ["O", -0.12, 1.59, 1.83], ["O", 2.33, 0.0, 0.8], ["Ga", 1.14, 0.0, -2.45], ["Ga", -2.03, -1.54, 1.11], ["Ga", -2.03, 1.54, 1.11], ["Ga", -2.17, 0.0, -1.87], ["Ga", -0.27, 0.0, 3.18], ["O", -0.76, 0.0, -3.11], ["O", -2.16, 0.0, 2.52]]}, "notes": {"on all the methods": ["These values are for this defect alone, spread at random, with no clusters or precipitates. The higher concentrations may be far more than the crystal can dissolve.", "A charged defect comes with free carriers or with other defects that balance its charge, and their own scattering is left out, as is any heat that carriers conduct. For a shallow dopant, the free carriers can scatter more than the dopant does.", "The charge's pull on the ions is included only within the supercell. In 16 tests in r²SCAN, carrying it on to 11 Å by Coulomb's law typically raised the added resistivity by about 10% (from −4 to +21%), so it's probably a little low here, unless other charges screen that pull. The rates at the lowest frequencies typically rose by half, and at most nearly threefold, while some others fell. In 56 more tests it moved the lowest resonance by over 10% in about a tenth, and at most by a factor of two.", "Spin–orbit coupling is left out.", "In r²SCAN, the added resistivity at 1e20 per cm³ changes by 3.2% without the finest mesh of wavevectors, by relaxation times, and by 2.8% if the second neighbours' own force constants come from the strain alone.", "One of the pure crystal's shear moduli can be found from its long waves in two ways, which elasticity requires to agree. As speeds of sound, they differ by 8% in r²SCAN, probably from errors in the supercell's most distant force constants. ", "The pure crystal's own force constants and scattering rates were calculated once beforehand, in 1,291 core-hours, which the runs below leave out.", "VASP prints its BRMIX warning once in a charged cell's first, rough run, since that starts from neutral atoms' density. That one is harmless."]}, "run_times": ["r²SCAN relaxation in VASP, 2 runs (91 atoms): 508 to 1,650 s each on 16 vCPUs (AMD EPYC).", "r²SCAN force constants in VASP, 7 runs (91 atoms): 1,102 to 2,350 s each on 16 vCPUs (AMD EPYC, Intel Xeon).", "the change in the force constants, and the supercell's stability, 4 runs: 1 to 3 s each on 4 vCPUs (AMD EPYC, Intel Xeon).", "r²SCAN relaxation in VASP, 2 runs (161 atoms): 505 to 1,703 s each on 32 vCPUs (AMD EPYC).", "r²SCAN force constants in VASP, 8 runs (161 atoms): 2,032 to 3,895 s each on 32 vCPUs (AMD EPYC, Intel Xeon).", "the T-matrix, and the Boltzmann equation in phono3py, 3 runs: 95 to 145 s each on 16 vCPUs (AMD EPYC).", "the scattering's phase shifts, for any resonances, 3 runs: 58 to 71 s each on 16 vCPUs (AMD EPYC, Intel Xeon).", "HSE06 relaxation in VASP, 2 runs (91 atoms): 830 to 1,966 s each on 32 vCPUs (AMD EPYC).", "HSE06 force constants in VASP, 8 runs (91 atoms): 2,784 to 4,129 s each on 32 vCPUs (AMD EPYC, Intel Xeon).", "PBEsol relaxation in VASP (91 atoms): 335 s on 16 vCPUs (Intel Xeon).", "PBEsol force constants in VASP, 2 runs (91 atoms): 572 to 2,707 s each on 16 vCPUs (AMD EPYC)."]}